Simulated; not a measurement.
{"fragment": "SiCl3OH", "formula": "SiHOCl3", "face": "hexagonal MoSi₂(10-11)", "about": "Part of a network of reactions for the thermal atomic layer deposition of MoSi2 on itself. The slab was cut from the crystal at rev-vdW-DF2's lattice (a = 4.612, c = 6.600 Å), and is 6.8 Å thick, with its lowest 45% of atoms held and Si outermost. In rev-vdW-DF2 it had the lowest surface energy, by only 0.7%, of 24 endings of 6 low-index faces that aren't polar, each in its smallest cell, at chemical potentials midway between those of the film's equilibria with its two neighbouring solids. In rev-vdW-DF2's tests of this slab with Cl, CO and an adatom, a finer k-mesh than the energies' moved an energy of adsorption by up to 0.02 eV (1.5%), a wider cell (where the site was the same) by 0.02 eV (1.3%), and more held layers by 0.03 eV (2.0%), where the percentages are of those energies' mean size. The solid MoSi2 of a cycle's reactions is the usual form, against which this one's static energy is +0.028 eV an atom in rev-vdW-DF2. The film is taken to be this form of the crystal, though it may grow in another, or be amorphous.", "method": "Plane-wave PAW DFT. rev-vdW-DF2 made the structures and vibrations, from starts that learned potentials proposed, and r²SCAN+rVV10, optB88-vdW and RPBE are single points on those structures. optB88-vdW is close kin to rev-vdW-DF2, so their agreement shows little, and RPBE has no dispersion, so it binds large fragments too weakly. A star marks what is adsorbed. Each fragment is alone in its cell on a clean face, where a film that grows is crowded and rough. Energies are electronic, with no zero-point energy unless they say so. The slab is Mo18Si42, with its lowest 27 atoms held, in a cell of 1.07 nm² by 25 Å, with a dipole correction. Its k-mesh is 2×2 shifted for structures and 3×3 for energies, which are extrapolated from a Gaussian smearing of 0.2 eV. Each energy had a search for lower electronic states. rev-vdW-DF2's also tested for a magnet, and the other methods have spin only where it found one. Free molecules and solids were relaxed in rev-vdW-DF2 too, in cells and meshes of their own, and each method has one cutoff for them and the slab. Atoms count as bonded within 1.22 times the sum of their covalent radii plus 0.1 Å, and hollows of different stacking aren't told apart. Wavenumbers are with the slab held still, so by the reduced mass the stretch of a bond to one of its atoms is too low, by up to about half where that atom is much the lighter.", "search": "The learned potential PET-MAD relaxed 112 starts, which were made by bringing the free molecule down onto the face, so a form that lies behind a barrier isn't among them. It then tried 96 changes to the lowest. Another learned potential relaxed 144 more starts. DFT relaxed 5 of the proposed structures.", "known_errors": ["Against 9 binding energies of H, O and small molecules on Ru, Rh and Ir, derived from measurements, the mean absolute error was 0.33 eV (29% of the mean size) in rev-vdW-DF2, 0.49 (43%) in r²SCAN+rVV10, 0.33 (29%) in optB88-vdW and 0.29 (25%) in RPBE. In rev-vdW-DF2, all of them were too strong. RPBE's error is mostly that of NH₃ and two alkanes, which it binds too weakly or not at all. In rev-vdW-DF2, 7 differences between them of over 0.2 eV (0.61 on average) were 25% off, and 100% had the right sign. So rev-vdW-DF2 missed our pass mark (0.2 eV and 25%, with differences under 50% off and 85% right in sign). Trends between faces are barely tested. No measured case had a halogen, a precursor or a large ligand, or was on Mo or a compound.", "A random 75 early fragments were searched again, about three times as hard and from another seed. In rev-vdW-DF2 that found a state over 0.1 eV lower (3% of a mean formation energy) in 6 of them, by at most 0.8 eV. The larger ones among them had had about 50 to 65 starts on PET-MAD, where later ones have 112."], "adsorption_energy_eV": {"reaction": "SiCl3OH(g) → SiCl3OH*", "rev-vdW-DF2": -0.56, "r²SCAN+rVV10": -0.57, "optB88-vdW": -0.66, "RPBE": 0.14, "range": "0.80 eV, 166% of their mean size (0.10 eV without RPBE)", "signs": "differ, but only by RPBE's"}, "formation_energy_eV": {"reaction": "H2O(g) + SiH4(g) + 3 HCl(g) → SiCl3OH* + 4 H2(g)", "rev-vdW-DF2": -3.84, "r²SCAN+rVV10": -4.05, "optB88-vdW": -4.06, "RPBE": -2.69, "range": "1.37 eV, 37% of their mean size (0.22 eV without RPBE)", "signs": "agree"}, "desorption": {"about": "Whole, by detailed balance with an ideal gas, assuming that every collision sticks with no barrier, on 15 sites a nm². It may react sooner. The adsorbate's atoms vibrate harmonically on a rigid slab, with imaginary modes and those under 50 cm⁻¹ raised to that, which understates the entropy of what is loosely bound.", "°C": [200, 300, 400], "rev-vdW-DF2_zero_point_change_on_adsorbing_eV": 0.01, "free_energy_of_adsorption_at_10_Pa_eV": {"rev-vdW-DF2": [0.71, 0.96, 1.21], "r²SCAN+rVV10": [0.7, 0.95, 1.2], "optB88-vdW": [0.61, 0.86, 1.11]}, "log10_rate_constant_per_s": {"rev-vdW-DF2": [11.4, 12.3, 12.8], "r²SCAN+rVV10": [11.3, 12.1, 12.7], "optB88-vdW": [10.3, 11.4, 12.1], "range": [1.1, 0.9, 0.7]}, "unbound_at_this_structure_or_too_weakly_bound_for_a_rate_in": ["RPBE"]}, "in_rev-vdW-DF2": {"bonded": "no bond to the slab", "bonds_to_the_slab_Å": "none, and the nearest contact is 2.68 Å", "own_bonds_Å": {"O1–H2": 0.98, "O1–Si3": 1.62, "Si3–Cl4": 2.05, "Si3–Cl5": 2.06, "Si3–Cl6": 2.03}, "bader_charge_e": -0.08, "bader_charges_e": {"O1": -1.4, "H2": 0.56, "Si3": 2.97, "Cl4": -0.75, "Cl5": -0.74, "Cl6": -0.72}, "work_function_eV": {"clean": 5.07, "with_it": 5.36}, "largest_move_of_a_slab_atom_Å": 0.02, "wavenumbers_cm-1": "15 17 31 37 46 50 154 158 222 262 263 325 430 547 593 832 949 3419", "poses_and_their_eV_above_it_on_the_structures_mesh": [["no bond to the slab", 0.0], ["no bond to the slab", 0.04], ["no bond to the slab", 0.05]], "structure_Å": "O1 0.00 0.00 2.75; H2 -0.25 -0.11 1.80; Si3 1.19 -0.93 3.34; Cl4 0.99 -2.89 2.77; Cl5 3.04 -0.30 2.71; Cl6 1.12 -0.78 5.36"}, "run_times": ["a search for a fragment's poses with the learned potential PET-MAD (66 atoms): 512 s on 16 vCPUs (Intel Xeon).", "relaxations with a learned potential, and not DFT (66 atoms): 21 s on one shared H100.", "rev-vdW-DF2 relaxation of a slab, 6 runs (60 to 66 atoms): 35 to 240 s each on 16 vCPUs (AMD EPYC, Intel Xeon).", "rev-vdW-DF2 single point on a slab, with a search for lower electronic states, 3 runs (60 to 66 atoms): 21 to 367 s each on 16 vCPUs (AMD EPYC, Intel Xeon).", "r²SCAN+rVV10 single point on a slab, with a search for lower electronic states, 2 runs (60 to 66 atoms): 94 to 236 s each on 16 vCPUs (Intel Xeon).", "optB88-vdW single point on a slab, with a search for lower electronic states, 2 runs (60 to 66 atoms): 38 to 43 s each on 16 vCPUs (Intel Xeon).", "RPBE single point on a slab, with a search for lower electronic states, 2 runs (60 to 66 atoms): 33 to 34 s each on 16 vCPUs (Intel Xeon).", "rev-vdW-DF2 force constants of an adsorbate by finite differences in the DFT code (66 atoms): 805 s on 16 vCPUs (Intel Xeon)."]}